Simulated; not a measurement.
{"formula": "Ba2SrAu", "space_group": "R3m", "property": "orbital make-up of the electronic states", "method": {"name": "r²SCAN, with Löwdin's projections of the states", "program": "our DFT code", "known_error": "In our tests on 61 crystals, our DFT code and VASP agreed within 0.05 eV on a centre and 1 point on a share nine times in ten, but another choice of orbitals often changes a share by 10 to 60% of itself, and typically moves a centre by 0.1 eV, or by 0.3 for an early metal's d and 0.7 for a metal's p."}, "notes": ["Our DFT code projects the states on free atoms' orbitals, made orthogonal by Löwdin's method, and our own script averages over energy, so counts and shares are approximate.", "The values leave out spin–orbit coupling.", "The remaining notes are on the crystal's structure and ground state.", "r²SCAN can give a metal moments that are too large, or that the real one lacks, and can choose the wrong order."], "caution": "Some of these results are doubtful; see the notes after them.", "structure": {"cell": {"a": 4.611, "c": 33.555}, "sites": [["Ba", "3a", 0, 0, 0], ["Ba", "3a", 0, 0, 0.2163], ["Sr", "3a", 0, 0, 0.439], ["Au", "3a", 0, 0, 0.7222]], "relaxed_in": "r²SCAN", "starting_structure": "a calculated one from the Alexandria database"}, "values": {"filled_shells": null, "shares_at_the_fermi_level_percent": null}, "ground_state": {"method": "r²SCAN", "program": "our DFT code", "energy_above_hull_meV_per_atom": 39, "magnetic_order": "ferromagnetic"}, "notes_on_the_results": {"notes": ["A run for this analysis departs from the ground state's: a moment differs by 0.73 μB. So one of the two isn't converged, or they are in different states. For that reason its figures, which follow, don't count as the crystal's values. Filled states per atom, of the shells that this analysis covers, with their centre, and in brackets their mean energies around the 10% and the 90% mark: Ba 5p, 6.0 electrons at −14.68 eV (−14.94 to −14.43); Au 5d, 9.9 electrons at −4.89 eV (−5.01 to −4.75). Energies are from the Fermi level, and states are counted down to −12 eV, or −17 for Ba 5p. A shell may have gaps between its marks, and a little weight in a distant band can pull either one far out.", "A run for this analysis departs from the ground state's: a moment differs by 0.32 μB. So one of the two isn't converged, or they are in different states. For that reason its figures, which follow, don't count as the crystal's values. States at the Fermi level, per eV and per atom of each element: Ba 5d 0.858, Sr 4d 0.413 and Au 5d 0.019. So the states there are 59% Ba 5d, 14% Sr 4d, 1% Au 5d and 27% in other orbitals. The d shells of Ba and Sr are wide enough to take in part of their neighbours' states, so their shares can be too high. All the states, of both spins, per eV and atom: 0.732 at the Fermi level. Below it they average 0.946 over 0.3 eV and 0.721 over 1.5 eV, and above it 0.986 and 1.629. Averaged over about 0.1 eV, the curve that gives those means has 1.192 at its own Fermi level, so the figures at the Fermi level depend much on how the states are smeared and sampled. Within 1.5 eV of the Fermi level, and averaged over about 0.1 eV, that density is highest (2.18) at +1.35 eV. It is lowest (0.31) at the lower end of that range.", "The remaining notes are on the crystal's structure and ground state.", "Another structure of this formula, one from Alexandria in space group Pnna, lies 27 meV per atom below the crystal."]}, "run_times": {"this_property": ["Our DFT code, r²SCAN single point with density of states, 8 runs (4 atoms, 17×17×17 k-mesh for the density of states, spin-polarised): from 2.9 min (9×9×9 k-mesh) to 19 min (14×14×14 k-mesh) on 16 vCPUs, summing to 55 min.", "Of these, the runs added for the analysis of the shells (methods run: r²SCAN) used 8.8 vCPU-hours.", "Of these, the runs added for the analysis of the Fermi level (methods run: r²SCAN) used 5.8 vCPU-hours.", "A calculation may also rest on runs that weren't added for it."]}}